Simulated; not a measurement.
{"material": "an amorphous solid of 22.8% PbO, 5.8% Bi₂O₃, 13.0% Al₂O₃, 58.5% SiO₂ by moles", "nominal_atomic_percent": {"Al": 8.25, "Bi": 3.66, "O": 62.27, "Pb": 7.23, "Si": 18.59}, "how_its_cells_were_made": "The learned potential PET-MAD-S 1.6 cooled 6 melts of about 100 atoms (starting temperature 3800 to 4400 K) at 83 to 97 K/ps, with its pressure corrected to DFT's, to 45% of their starting temperature, and then to 300 K in a few ps. VASP, in r²SCAN+rVV10 without spin, then relaxed each glass's atoms and volume at 0 K. Springs kept the hot anions from pairing. So fast a quench leaves more disorder than a real glass has, and the composition may really crystallise or unmix.", "cells": 6, "density": {"method": "The volume that VASP's r²SCAN+rVV10 gave after the learned potential's quench.", "known_error": "It was 4% from the measured density (root mean square) in 45 oxide glasses and dense films.", "g_per_cm3": 4.47}, "thermal_conductivity": {"method": "Calculated by the harmonic theory of Allen and Feldman, in r²SCAN+rVV10 without spin, by our plane-wave PAW DFT code. That relaxed each cell's atoms again at its volume, to 0.003 eV/Å, and found its force constants by perturbation theory, at 500 eV and Γ. They were interpolated to 4×4×4 wavevectors, with the long-ranged forces of the Born charges. A mode's diffusivity sums its couplings to the others by the heat flux, and we gave that sum's delta function a Gaussian's standard deviation of 1.3 meV, which is four spacings of the lower half of the modes. The modes have Bose–Einstein statistics, and the structure is frozen at every temperature. Anharmonicity, the long free paths of sound waves, any electrons' heat and a film's interfaces are left out.", "known_error": "It usually reads low, and it failed its check on films. For about 55 bulk oxide glasses at room temperature, it gave a median 0.8 of the measured value, and 0.65 to 1.1 for eight in ten. About a quarter of those were measured as diffusivities, which we multiplied by our own heat capacities. For 19 oxide and nitride films the median was 0.8 too, but that range was 0.5 to 1.6, and it predicted the changes between one laboratory's films no better than assuming none. In–Zn and In–Ga–Zn oxides read 0.45 to 0.75, and no oxide of Hf or Zr could be checked. Other temperatures are nearly unchecked, and the cold values can be much lower still, as Si₃N₄'s was at 100 K.", "numerical_tests": "In tests on three to fourteen oxide cells each, other k-points, a higher cutoff or HSE06 moved the value at 300 K by under 2%. Twice the atoms moved Al₂O₃'s by 2%, and SiO₂'s by −1 ± 8%. VASP's force constants, with our own sum, agreed within 3% in two cells.", "cautions": ["Some of these results are doubtful; see the notes after them."], "at_300_k_w_per_m_k": 0.609, "its_standard_error_over_the_cells": 0.02, "by_cell_at_300_k_w_per_m_k": {"1": 0.658, "2": 0.605, "3": 0.606, "4": 0.538, "5": 0.589, "6": 0.66}, "thermal_diffusivity_at_300_k_mm2_per_s": 0.327, "by_temperature_w_per_m_k": {"100 K": 0.313, "150 K": 0.427, "200 K": 0.507, "250 K": 0.566, "300 K": 0.609, "400 K": 0.668, "500 K": 0.705, "600 K": 0.728}, "notes_on_the_results": {"cautions": ["In cells 3 and 6, some interpolated modes away from Γ are imaginary, and are left out."]}}, "minimum_thermal_conductivity": {"method": "Cahill and Pohl's formula, for comparison, with the speeds of sound from Voigt's averages of VASP's r²SCAN+rVV10 elastic constants. For those a learned potential proposed how the ions follow a strain.", "known_error": "For about 75 oxides and nitrides, the value at 300 K was a median 1.0 times the measured one, and 0.7 to 1.6 for eight in ten. Such cells' Young's moduli average about a fifth under the measured ones, so the speeds are probably a tenth low.", "longitudinal_and_transverse_speeds_km_per_s": [4.09, 2.34], "at_300_k_w_per_m_k": 0.75, "at_high_temperature_w_per_m_k": 0.81}, "thermodynamics": {"method": "Our harmonic sums over the same r²SCAN+rVV10 modes of our DFT code, at constant volume.", "known_error": "They weren't checked against measurements. They leave out anharmonicity, expansion, the glass transition and the configurational entropy.", "heat_capacity_j_per_g_k": {"100 K": 0.182, "150 K": 0.259, "200 K": 0.323, "250 K": 0.374, "300 K": 0.417, "400 K": 0.478, "500 K": 0.519, "600 K": 0.546}, "vibrational_entropy_at_300_k_j_per_k_and_mole_of_atoms": 18.8, "zero_point_energy_mev_per_atom": 86.9}, "vibrations": {"method": "Our sums over the same harmonic r²SCAN+rVV10 modes and Allen–Feldman diffusivities of our DFT code, with the cells pooled. A participation ratio is 1 where all atoms share a mode's energy equally.", "known_error": "They weren't checked against measurements. In four cells of various glasses, VASP's wavenumbers agreed within about 5 cm⁻¹ (root mean square). So small a cell describes the lowest band poorly, and overstates a localised mode's participation ratio.", "columns": ["per cent of the modes", "their mean diffusivity in mm²/s", "per cent of the conductivity at 300 K", "their mean participation ratio at Γ", "per cent of the infrared intensity at Γ, by the Born charges of every cell"], "by_wavenumber_per_cm": {"0 to 100": [12.7, 0.389, 22.6, 0.15, 1.2], "100 to 200": [13.7, 0.409, 24.6, 0.42, 3.2], "200 to 300": [12.2, 0.377, 18.7, 0.42, 2.9], "300 to 400": [12.3, 0.321, 14.4, 0.42, 5.9], "400 to 500": [11.3, 0.272, 9.8, 0.39, 11.3], "500 to 600": [5.9, 0.183, 2.9, 0.29, 4.8], "600 to 700": [5.8, 0.228, 2.9, 0.27, 6.5], "700 to 800": [6.2, 0.147, 1.6, 0.2, 6.9], "800 to 900": [3.2, 0.062, 0.3, 0.07, 9.5], "900 to 1000": [6.9, 0.137, 0.9, 0.13, 22.2], "1000 to 1100": [6.9, 0.19, 1.0, 0.14, 18.7], "1100 to 1200": [3.0, 0.171, 0.3, 0.08, 6.7], "1200 to 1300": [0.1, 0.083, 0.0, 0.03, 0.1]}}, "dielectric_response": {"method": "Perturbation theory in r²SCAN+rVV10 by our DFT code, on a shifted 2×2×2 mesh, with the ions' part from the harmonic modes at Γ. One soft mode can dominate that part in a cell, so these are medians over every cell.", "known_error": "These weren't themselves checked against measurements. In 356 oxide cells both constants were a median 2% above those of a method in VASP, whose static constant erred by about 25% against measured oxides. That one was 1.6 to 1.8 times too high for five of nine films with much La or Zr, and only 0.4 to 0.6 of the four highest measured constants, those of Nb₂O₅, SrTa₂O₆, LaLuO₃ and a bismuth borate.", "electronic_dielectric_constant": 3.0, "static_dielectric_constant": 10.4, "mean_born_charges_e": {"Al": 2.72, "Bi": 3.64, "O": -1.89, "Pb": 2.85, "Si": 3.28}}, "run_times": ["r²SCAN+rVV10 relaxation, perturbation theory with a field and Allen–Feldman sums in our DFT code, 6 runs (98 to 103 atoms): 501 to 644 s each on 16 vCPUs (AMD EPYC)."]}